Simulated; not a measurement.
{"material": "amorphous La₄₂Sc₂₉Al₁₆Hf₁₃ oxynitride with 12% N", "family": "amorphous high-κ oxides", "design": {"base": "La", "second": "Hf", "second_percent": 13, "third": "Sc", "third_percent": 29, "fourth": "Al", "fourth_percent": 16, "nitrogen": 12}, "nominal_atomic_percent": {"Al": 6.46, "Hf": 5.25, "La": 16.96, "N": 7.15, "O": 52.46, "Sc": 11.71}, "method": "One cell of this glass, which learned potentials quenched from the melt and DFT then relaxed. One cell's values scatter about the glass's. Springs kept the hot anions from pairing. So fast a quench leaves more disorder than a real glass has, and the composition may really crystallise or unmix. VASP then calculated the cells in r²SCAN+rVV10 at one k-point, without spin. A cell counts as relaxed if no force is over 0.15 eV/Å. A learned potential proposes how the ions follow a strain or a field, and directions in which it slides are pinned. That can leave one cell's modulus a fifth too high. The moduli are Voigt's averages, an upper bound. Neighbours are counted within 1.32 times the cation's usual distance to its three nearest anions, and their means are over the cations. The mean bond length averages each kind of bond's median. The formation energy is from the elements' crystals and molecules, whose runs had their own cutoff and k-meshes, with no correction. The electrons' responses are plain r²SCAN's. The spectrum is of independent electrons on a finer mesh, with the empty bands raised by HSE06's shift. Tauc's line is fitted where α is 30,000 to 200,000 per cm, and no gap is given where it ends well below the cells' lowest transitions. The index is at 633 nm, from ε∞ in a finite field, with that spectrum's dispersion.", "check_against_measurements": {"summary": "Against measurements on dense films and bulk glasses of oxides and oxynitrides, this method's mean error, and its root-mean-square error in a change, were: density 1% low and 5% (45 cases); Young's modulus 18% low and 21% (29 cases); index 1% high and 3% (34 cases); dielectric constant κ 3% low and 37% (76 cases); Tauc gap 13% low and 23% (31 cases, and 1 with no value). Over amorphous materials of all sorts, they were 1% high and 2% for 50 bond lengths, and 1% high and 13% for 53 coordination numbers. No formation energy or thermal conductivity was compared.", "properties": {"density": {"bar": "met", "least_change_taken_as_resolved": "12%"}, "Young's modulus": {"bar": "missed, with an error in a change of 21% (23% among films), against a bar of 11% and 64% for predicting no change", "least_change_taken_as_resolved": "26%"}, "refractive index": {"bar": "missed, with an error in a change of 4.1% among films, against a bar of 3.5% and 19% for predicting no change", "least_change_taken_as_resolved": "7%"}, "dielectric constant κ": {"bar": "missed, with an error in a change of 37% (45% among films), against a bar of 15% and 90% for predicting no change", "least_change_taken_as_resolved": "57%"}, "Tauc gap": {"bar": "missed, with an error in a change of 23%, against a bar of 9% and 39% for predicting no change", "least_change_taken_as_resolved": "26%"}, "mean bond length": {"bar": "missed, with an error in a change of 2.7% among films, against a bar of 2% and 22% for predicting no change", "least_change_taken_as_resolved": "4%"}, "mean coordination number": {"bar": "missed, with an error in a change of 13% (15% among films), against a bar of 10% and 69% for predicting no change", "least_change_taken_as_resolved": "17%"}}}, "known_limit": "In the comparison with measurements, five of nine films with much La or Zr had a calculated κ of 1.6 to 1.8 times the measured one, though two of LaLuO₃ had a third too little. So a rise in κ that comes from adding either may not be real.", "atoms_in_the_cell": {"Al": 7, "Hf": 5, "La": 17, "N": 7, "O": 52, "Sc": 11}, "density_g_per_cm3": 5.459, "youngs_modulus_gpa": 84.808, "mean_coordination": 5.575, "mean_bond_length_angstrom": 2.249, "formation_energy_ev_per_atom": -3.367, "static_dielectric_constant": 18.997, "refractive_index": 2.068, "tauc_gap_ev": 3.871, "bulk_modulus_gpa": 83.966, "shear_modulus_gpa": 31.843, "electronic_dielectric_constant": 4.111, "hse06_gap_between_levels_at_gamma_ev": 3.915, "failures": [], "structure_from_the_learned_potential": {"cubic_cell_side_angstrom": 11.4, "positions_angstrom": {"Al": [[8.251, 5.006, 10.85], [4.654, 1.801, 6.608], [9.145, 9.098, 6.502], [5.943, 6.969, 10.575], [7.086, 9.031, 8.619], [9.896, 7.841, 0.899], [10.489, 1.406, 7.563]], "Hf": [[10.368, 4.754, 7.677], [4.738, 7.166, 7.574], [10.99, 10.861, 10.479], [7.305, 9.092, 3.702], [10.174, 5.001, 1.577]], "La": [[6.917, 6.041, 2.271], [1.941, 1.958, 9.399], [5.372, 0.984, 10.157], [2.652, 4.468, 7.086], [4.714, 4.095, 4.239], [7.748, 10.217, 0.27], [9.675, 2.373, 10.53], [1.18, 9.787, 7.08], [3.638, 7.966, 4.628], [6.67, 3.801, 8.207], [1.448, 2.578, 1.522], [5.377, 0.524, 3.07], [9.124, 3.599, 4.564], [2.824, 8.541, 10.032], [1.841, 1.275, 5.107], [4.206, 4.449, 11.35], [10.583, 7.938, 3.92]], "N": [[3.794, 6.163, 6.021], [9.973, 0.349, 9.034], [5.989, 7.513, 3.974], [11.109, 6.288, 8.765], [8.591, 3.835, 0.887], [9.301, 6.368, 11.391], [5.545, 3.942, 1.934]], "O": [[2.17, 4.295, 9.42], [2.06, 6.643, 11.249], [6.391, 6.022, 7.387], [2.412, 4.827, 2.298], [4.863, 3.555, 6.59], [7.197, 8.078, 10.12], [10.825, 8.848, 6.117], [9.109, 10.313, 3.766], [4.517, 6.772, 9.534], [6.588, 10.714, 4.575], [2.952, 8.315, 2.289], [8.432, 8.075, 5.224], [11.114, 2.905, 8.397], [1.09, 0.67, 2.871], [7.391, 1.976, 3.633], [4.511, 9.775, 10.893], [9.003, 1.951, 6.701], [11.206, 3.898, 3.006], [0.237, 4.633, 6.062], [6.522, 0.957, 0.779], [2.412, 3.518, 4.857], [0.062, 9.578, 2.409], [1.237, 10.228, 9.507], [8.676, 8.437, 8.048], [4.303, 1.522, 4.884], [10.121, 8.946, 10.898], [5.866, 8.757, 7.426], [7.059, 10.624, 9.368], [0.475, 1.196, 11.085], [6.556, 5.314, 10.595], [2.228, 10.111, 4.834], [6.96, 4.82, 4.461], [11.218, 6.911, 1.674], [3.664, 10.821, 2.078], [1.363, 6.842, 3.987], [8.858, 5.145, 6.441], [9.684, 0.083, 0.731], [3.127, 2.295, 0.002], [7.569, 1.961, 9.601], [3.055, 1.606, 7.358], [8.538, 10.715, 6.594], [4.948, 3.143, 9.593], [6.325, 9.85, 2.037], [5.31, 7.192, 0.785], [8.616, 8.356, 2.01], [0.054, 4.071, 0.178], [0.435, 0.631, 6.788], [8.898, 4.451, 9.29], [10.026, 1.381, 4.063], [9.243, 5.751, 3.229], [2.989, 8.408, 7.718], [6.013, 1.222, 7.526]], "Sc": [[8.399, 0.461, 4.896], [4.608, 9.102, 1.341], [7.886, 0.578, 8.082], [1.122, 4.855, 4.188], [9.568, 7.392, 9.549], [7.296, 6.369, 5.648], [1.845, 6.693, 1.878], [7.099, 2.672, 1.722], [10.451, 11.374, 2.671], [1.938, 10.188, 2.818], [0.817, 5.439, 10.28]]}}, "structure_relaxed_by_dft": {"cubic_cell_side_angstrom": 11.397, "positions_angstrom": {"Al": [[8.223, 5.002, 10.854], [4.665, 1.77, 6.609], [9.159, 9.085, 6.496], [5.941, 6.969, 10.572], [7.084, 9.032, 8.584], [9.877, 7.857, 0.898], [10.497, 1.419, 7.574]], "Hf": [[10.339, 4.759, 7.668], [4.703, 7.221, 7.594], [10.968, 10.853, 10.499], [7.339, 9.097, 3.701], [10.171, 5.021, 1.564]], "La": [[6.923, 6.041, 2.263], [1.907, 1.919, 9.377], [5.364, 1.02, 10.118], [2.651, 4.462, 7.062], [4.72, 4.055, 4.203], [7.725, 10.231, 0.235], [9.679, 2.381, 10.545], [1.186, 9.767, 7.116], [3.609, 7.956, 4.598], [6.701, 3.804, 8.149], [1.462, 2.569, 1.524], [5.435, 0.52, 3.089], [9.139, 3.614, 4.56], [2.825, 8.546, 10.134], [1.855, 1.226, 5.113], [4.18, 4.465, 11.302], [10.582, 7.943, 3.906]], "N": [[3.722, 6.218, 6.05], [9.979, 0.358, 9.044], [5.977, 7.546, 3.957], [11.084, 6.299, 8.759], [8.59, 3.846, 0.886], [9.235, 6.381, 0.029], [5.532, 3.922, 1.909]], "O": [[2.167, 4.272, 9.38], [2.097, 6.561, 11.237], [6.335, 6.038, 7.393], [2.438, 4.805, 2.32], [4.838, 3.533, 6.572], [7.181, 8.073, 10.079], [10.839, 8.822, 6.114], [9.169, 10.295, 3.802], [4.506, 6.791, 9.546], [6.654, 10.732, 4.584], [2.918, 8.308, 2.203], [8.429, 8.066, 5.229], [11.093, 2.927, 8.413], [1.107, 0.657, 2.873], [7.42, 1.997, 3.618], [4.537, 9.815, 10.94], [9.021, 1.962, 6.701], [11.203, 3.897, 2.987], [0.172, 4.621, 6.023], [6.515, 0.97, 0.756], [2.39, 3.48, 4.849], [0.06, 9.567, 2.338], [1.234, 10.229, 9.553], [8.674, 8.432, 8.038], [4.299, 1.493, 4.885], [10.068, 8.953, 10.886], [5.871, 8.774, 7.378], [7.05, 10.621, 9.338], [0.465, 1.188, 11.117], [6.534, 5.314, 10.608], [2.165, 10.067, 4.835], [6.933, 4.837, 4.446], [11.214, 6.909, 1.62], [3.705, 10.783, 2.192], [1.343, 6.828, 3.947], [8.784, 5.109, 6.467], [9.65, 0.104, 0.738], [3.121, 2.271, 11.366], [7.589, 1.972, 9.595], [3.115, 1.476, 7.409], [8.579, 10.712, 6.602], [4.954, 3.174, 9.549], [6.367, 9.87, 2.044], [5.325, 7.21, 0.788], [8.625, 8.355, 2.049], [0.058, 4.073, 0.177], [0.473, 0.657, 6.84], [8.885, 4.497, 9.286], [10.057, 1.388, 4.066], [9.261, 5.758, 3.236], [2.994, 8.466, 7.833], [6.068, 1.257, 7.494]], "Sc": [[8.438, 0.467, 4.91], [4.644, 9.105, 1.382], [7.907, 0.58, 8.088], [1.112, 4.834, 4.181], [9.506, 7.363, 9.552], [7.264, 6.377, 5.657], [1.839, 6.666, 1.863], [7.101, 2.674, 1.697], [10.455, 11.367, 2.668], [1.932, 10.169, 2.814], [0.818, 5.411, 10.248]]}}, "run_times": ["melt and quench on the learned potential PET-MAD-S 1.6 (with VASP's single points, to correct its pressure), 6 runs (97 to 99 atoms): 3,823 to 11,311 s each on 4 vCPUs (AMD EPYC, Intel Xeon).", "r²SCAN+rVV10 relaxation in VASP, 6 runs (97 to 99 atoms): 621 to 2,097 s each on 16 vCPUs (AMD EPYC, Intel Xeon).", "r²SCAN response to a field in VASP, 4 runs (97 to 99 atoms): 3,315 to 4,180 s each on 16 vCPUs (AMD EPYC).", "r²SCAN+rVV10 force constants in VASP, 4 runs (97 to 99 atoms): 932 to 1,334 s each on 16 vCPUs (AMD EPYC).", "r²SCAN+rVV10 elastic constants in VASP, 6 runs (97 to 99 atoms): 947 to 3,974 s each on 16 vCPUs (AMD EPYC, Intel Xeon).", "HSE06 levels in VASP, 4 runs (97 to 99 atoms): 281 to 511 s each on 16 vCPUs (AMD EPYC, Intel Xeon).", "r²SCAN optical spectrum in VASP, 4 runs (97 to 99 atoms): 936 to 1,893 s each on 16 vCPUs (AMD EPYC, Intel Xeon)."]}